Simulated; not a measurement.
{"formula": "K3NaCr2O8", "space_group": "P-3m1", "property": "large polarons", "method": {"name": "r²SCAN, by Fröhlich's model and Feynman's solution of it, from the band masses, the Born charges and the vibrations at Γ", "program": "dft", "known_error": "In our tests on six simple semiconductors and halides, the electrons' coupling lay within 20% of the value that follows from measurements in five (listed by Devreese, arXiv:cond-mat/0004497) and was half of it in CuCl (whose measured phonon we took from memory), and holes, edges of d or f bands and compounds of Pb, Bi or Po weren't tested."}, "notes": ["Masses are in electron masses, at the polar phonons' energy from each band edge, and α is the Fröhlich coupling. The model leaves out short-range forces, which can trap a carrier whatever its α.", "Here k is in the reciprocal vectors of the cell that is given.", "The remaining notes are on the crystal's structure and ground state.", "In a chromate or an alkali metal's vanadate, the gap in r²SCAN can be too wide, as four were by 15 to 23% in our tests."], "values": {"electron_frohlich_coupling": 14.7, "electron_polaron_binding_meV": null, "electron_polaron_mass_m_e": null, "hole_frohlich_coupling": null, "hole_polaron_binding_meV": null, "hole_polaron_mass_m_e": null, "mean_longitudinal_polar_phonon_meV": 27}, "structure": {"cell": {"a": 5.814, "c": 7.478}, "sites": [["K", "1a", 0, 0, 0], ["K", "2d", "1/3", "2/3", 0.3386], ["Na", "1b", 0, 0, 0.5], ["Cr", "2d", "1/3", "2/3", 0.7762], ["O", "2d", "1/3", "2/3", 0.9928], ["O", "6i", 0.1802, 0.8198, 0.6983]], "relaxed_in": "r²SCAN", "starting_structure": "a measured one from the Crystallography Open Database"}, "ground_state": {"method": "r²SCAN", "program": "dft", "energy_above_hull_meV_per_atom": 0, "magnetic_order": "none"}, "notes_on_the_results": {"notes": ["ε∞ is 2.71 and ε₀ is 8.56, and 1/ε∞ − 1/ε₀, as a mean over directions, is 0.248. The longitudinal polar modes that screen most lie between 5 and 123 meV. One mean stands for them only roughly.", "Electrons, at M: the conductivity mass is 5.7, and α uses ⟨√m⟩² = 5.9. Summed over the polar modes, α is 14.65, and with a mean phonon of 28 meV the length √(ħ/2mω) is 4.9 Å. The polaron is bound by 708 meV, and its mass is 4900. With the band's anisotropy, the coupling adds to the polaron's mass, to first order, as α = 16.64 would in a round band. By direction and band, the masses run from about 3.8 to 16 or more, so one mass stands for them only roughly. The polaron's binding and mass count as no value, since so strongly coupled a carrier may well trap itself and hop, which a large polaron's model doesn't describe.", "Holes, at Γ: the conductivity mass is 4.7, and α uses ⟨√m⟩² = 6.8. Summed over the polar modes, α is 15.17, and with a mean phonon of 28 meV the length √(ħ/2mω) is 4.5 Å. The polaron is bound by 772 meV, and its mass is 5100. With the band's anisotropy, the coupling adds to the polaron's mass, to first order, as α = 17.92 would in a round band. By direction and band, the masses run from about 2.6 to 36 or more, so one mass stands for them only roughly. The polaron's binding and mass are unsure, since so strongly coupled a carrier may well trap itself and hop, which a large polaron's model doesn't describe. The conductivity mass and the polaron's mass are unsure, since they depend on how the band is interpolated and averaged between the calculated directions. None of these numbers for the holes counts as a value, since in some directions their band turns back short of the energy at which its mass is fitted, so that the fitted masses jump from one direction to the next, and since in r²SCAN another valley at a point near k = (0.38, 0, 0.09), or a flat stretch of the band, lies within 0.05 eV of their edge, and the model leaves that out.", "Each band within 0.12 eV of an edge is calculated out to 0.4 Å⁻¹ from it, and interpolated smoothly between the calculated directions. The conductivity mass is from the carriers' mean squared speed in those bands, by Boltzmann's weights. Their kT is set to two fifths of the phonons' energy, so that a parabolic band's current would be carried at that energy.", "For the coupling and the range of masses, a band is taken as a parabola in each direction, which understates α and the polaron's mass where it flattens further out. Where it doesn't reach the phonons' energy, the parabola is fitted where it comes nearest to that, and is rough. In the coupling, a split-off band counts by its Boltzmann factor at 300 K, or is left out if it's over 0.04 eV away and flat in some direction. A polaron's mass is the conductivity mass times the factor that Feynman's whole solution gives for the ellipsoid that best fits its band."]}, "run_times": {"this_property": ["r²SCAN DFPT Γ-point phonons, permittivity and Born charges with their ground state (14 atoms, 48 k-points, further k-points of its own for the field's response): 19 s on 16 vCPUs (AMD EPYC).", "r²SCAN single point with band energies (14 atoms, 48 k-points, bands at 98 k-points): 7 s on 16 vCPUs (AMD EPYC).", "r²SCAN single point with band energies, 3 runs (14 atoms, 48 k-points): from 8 s (bands at 12 k-points) to 13 s (bands at 56 k-points) on 4 vCPUs (AMD EPYC), summing to 30 s.", "Together these used 8.9 vCPU-minutes."]}}